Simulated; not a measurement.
{"material": "Ni(001) on Sr-ended SrHfO₃(010) (orthorhombic perovskite structure)", "family": "metal films on oxides and halides", "design": {"metal": "Ni(001)", "substrate": "SrHfO3(010):Sr"}, "interface": "Ni(001) on Sr-ended SrHfO₃(010) (orthorhombic perovskite structure)", "metal_structure": "fcc", "model": "A clean film on a clean face, at 0 K. It is strained to a common cell with at least six of its atoms to a layer, and never to a smaller one or a multiple of that, even where the two lattices match, so it usually meets the face at many different sites. The work of adhesion is the work to part them, or twice the metal's surface energy if that is less. The contact angle follows from it by the Young–Dupré equation.", "method": "r²SCAN+rVV10 with PAW at 450 eV, in the DFT code. The learned potential PET-MAD searched for the face's reconstruction and the film's placing, and DFT relaxed the lowest that it found, with the ceramic's lower half held and the film's outer layers rigid. There is no dipole correction. Each material's crystal and surface energy, and an insulator's band edges, were calculated once beforehand, and aren't among this design's timed runs.", "check_against_measurements": {"summary": "The work of adhesion was compared with published wetting, mostly read at second hand (Harding 1970, Ogino 1973, Li 1992, Gladkikh 2015, and others). Nearly all is of liquid drops, whose works were divided by 0.78, the median ratio of the liquids' measured tensions to the calculated surface energies. On 46 pairs, changes were 0.73 J/m² off, against 0.84 for predicting none, but changes of substrate alone were no better than predicting none, and Fe, Co and Ni on silica came out about 1 J/m² too low. So the least change is supported only for a change of metal. A single contact angle, fitted to all pairs, does better, at 0.60. Pairs that reacted in the laboratory were left out, though some are allowed here, such as Ti on MgO. The angle was not scored, and the height and the barrier are unchecked. Three pairs that were found later, on Y₂O₃ and BaTiO₃, were missed by 0.4 to 0.6 J/m², and leave those figures nearly as they are. Only 16 of the listed crystals were compared, so the rest are unchecked, as are films of Sb, Bi and compounds.", "properties": {"work of adhesion": {"bar": "missed, with an error in a change of 0.73 J/m² where at most 0.45 was allowed, and 73% of signs right where 80% were needed", "least_change_taken_as_resolved": "0.8 J/m²"}}, "failed": {"a work of adhesion's change between two substrates": "an error in a change of 0.68 J/m², against a bar of 0.45 and 0.60 for predicting no change"}}, "warnings": ["This face's ending names its highest atoms, or an ionic crystal's highest cation, which needn't make up its whole outer plane.", "The pair was screened for reactions by a potential with no spin, which can miss this metal's."], "work_of_adhesion_J_per_m2": 1.36, "work_to_part_J_per_m2": 1.36, "work_to_part_before_sides_relax_J_per_m2": 1.95, "work_to_part_by_PET_MAD_J_per_m2": 1.02, "given_back_as_sides_relax_J_per_m2": {"film": 0.48, "ceramic": 0.1}, "contact_angle_degrees": 122, "metal_surface_energy_J_per_m2": 2.91, "ceramic_surface_energy_mean_of_both_faces_J_per_m2": 1.52, "first_layer_above_highest_ceramic_atom_angstrom": 2.28, "first_layer_to_nearest_ceramic_atom": {"Ni–Sr": {"least_angstrom": 2.79, "mean_angstrom": 3.08, "film_atoms": 22, "film_atoms_near_the_least": 13, "near_means_within_angstrom": 0.35}, "Ni–O": {"least_angstrom": 1.93, "mean_angstrom": 2.84, "film_atoms": 22, "film_atoms_near_the_least": 8, "near_means_within_angstrom": 0.35}, "Ni–Hf": {"least_angstrom": 3.93, "mean_angstrom": 4.6, "film_atoms": 22, "film_atoms_near_the_least": 8, "near_means_within_angstrom": 0.35}}, "in_the_top_angstrom_of_a_cell_of_the_bare_face": "2 O and 2 Sr", "area_angstrom2": 133.1, "film_principal_strains": [0.056, -0.0467], "angle_as_laid_between_film_shortest_in_plane_bond_and_face_shortest_repeat_degrees": 24.1, "k_mesh": [5, 1, 1], "electron_barrier_with_HSE06_edges_eV": 2.54, "ceramic_HSE06_gap_on_its_mesh_eV": 5.88, "barrier_range_over_the_middle_atoms_eV": 0.68, "barrier_definition": "The bulk's HSE06 conduction edge, lined up on the electrostatic potential at the slab's middle atoms, less the slab's r²SCAN+rVV10 Fermi level. The range is the span of those atoms' line-ups. That span is between single sites of a thin, relaxed slab, and isn't the mean's error. In 173 test designs the innermost atoms alone moved the mean by at most about 0.25 eV.", "bulk_HSE06_and_r2SCAN_edges_seconds_on_16_CPUs": 79, "crystals": ["SrHfO₃ is indexed in Pnma, with a = 5.781 Å, b = 8.139 Å, c = 5.754 Å, as DFT relaxed it. It started from the Materials Project's entry mp-3378, which PET-MAD relaxed first."], "structure_relaxed_by_PET_MAD": {"cell_angstrom": [[5.754, 0.0, 0.0], [0.0, 23.124, 0.0], [0.0, 0.0, 24.772]], "elements": ["Sr", "Sr", "Sr", "Sr", "Sr", "Sr", "Sr", "Sr", "O", "O", "O", "O", "O", "O", "O", "O", "O", "O", "O", "O", "O", "O", "O", "O", "Hf", "Hf", "Hf", "Hf", "Hf", "Hf", "Hf", "Hf", "O", "O", "O", "O", "O", "O", "O", "O", "Sr", "Sr", "Sr", "Sr", "Sr", "Sr", "Sr", "Sr", "O", "O", "O", "O", "O", "O", "O", "O", "O", "O", "O", "O", "O", "O", "O", "O", "Hf", "Hf", "Hf", "Hf", "Hf", "Hf", "Hf", "Hf", "O", "O", "O", "O", "O", "O", "O", "O", "Ni", "Ni", "Ni", "Ni", "Ni", "Ni", "Ni", "Ni", "Ni", "Ni", "Ni", "Ni", "Ni", "Ni", "Ni", "Ni", "Ni", "Ni", "Ni", "Ni", "Ni", "Ni", "Ni", "Ni", "Ni", "Ni", "Ni", "Ni", "Ni", "Ni", "Ni", "Ni", "Ni", "Ni", "Ni", "Ni", "Ni", "Ni", "Ni", "Ni", "Ni", "Ni", "Ni", "Ni", "Ni", "Ni", "Ni", "Ni", "Ni", "Ni", "Ni", "Ni", "Ni", "Ni", "Ni", "Ni", "Ni", "Ni", "Ni", "Ni", "Ni", "Ni", "Ni", "Ni", "Ni", "Ni", "Ni", "Ni", "Ni", "Ni", "Ni", "Ni", "Ni", "Ni", "Ni", "Ni", "Ni", "Ni", "Ni", "Ni", "Ni", "Ni", "Ni", "Ni", "Ni", "Ni", "Ni", "Ni"], "positions_angstrom": [[5.687, 17.481, 11.643], [5.744, 0.08, 11.632], [5.777, 5.812, 11.638], [5.662, 11.584, 11.607], [2.84, 20.365, 11.631], [2.891, 2.955, 11.633], [2.943, 8.783, 11.651], [2.929, 14.507, 11.624], [5.326, 20.362, 11.833], [5.388, 2.882, 11.829], [5.452, 8.502, 11.834], [5.505, 14.146, 11.819], [3.248, 23.02, 11.834], [3.316, 5.54, 11.846], [3.102, 11.757, 11.818], [3.173, 17.417, 11.84], [1.514, 18.914, 10.043], [1.563, 1.556, 10.037], [1.632, 7.346, 10.056], [1.618, 13.179, 9.898], [1.299, 21.807, 10.009], [1.326, 4.445, 10.01], [1.332, 10.222, 10.041], [1.276, 16.037, 10.069], [2.878, -0.011, 9.8], [2.91, 5.74, 9.819], [2.863, 11.577, 9.787], [2.842, 17.35, 9.82], [-0.034, 20.252, 9.802], [-0.0, 2.876, 9.799], [0.033, 8.625, 9.814], [0.011, 14.424, 9.8], [4.434, 18.646, 9.52], [4.46, 1.288, 9.519], [4.491, 7.05, 9.509], [4.481, 12.834, 9.457], [4.149, 21.532, 9.44], [4.186, 4.169, 9.444], [4.203, 9.974, 9.628], [4.157, 15.743, 9.605], [2.909, 20.082, 7.725], [2.909, 2.738, 7.725], [2.909, 8.519, 7.725], [2.909, 14.3, 7.725], [5.721, 22.972, 7.725], [5.721, 5.629, 7.725], [5.721, 11.41, 7.725], [5.721, 17.191, 7.725], [2.471, 17.43, 7.725], [2.471, 0.087, 7.725], [2.471, 5.868, 7.725], [2.471, 11.649, 7.725], [0.405, 20.32, 7.725], [0.405, 2.977, 7.725], [0.405, 8.758, 7.725], [0.405, 14.539, 7.725], [4.238, 21.601, 6.043], [4.238, 4.258, 6.043], [4.238, 10.039, 6.043], [4.238, 15.82, 6.043], [4.392, 18.711, 6.042], [4.392, 1.368, 6.042], [4.392, 7.149, 6.042], [4.392, 12.93, 6.042], [0.056, 20.21, 5.801], [0.056, 2.867, 5.801], [0.056, 8.648, 5.801], [0.056, 14.429, 5.801], [2.821, 23.101, 5.801], [2.821, 5.758, 5.801], [2.821, 11.539, 5.801], [2.821, 17.32, 5.801], [1.328, 21.782, 5.5], [1.328, 4.439, 5.5], [1.328, 10.22, 5.5], [1.328, 16.001, 5.5], [1.549, 18.892, 5.503], [1.549, 1.549, 5.503], [1.549, 7.33, 5.503], [1.549, 13.111, 5.503], [7.615, 9.427, 14.266], [5.543, 8.396, 13.729], [8.505, 7.252, 14.224], [6.382, 11.432, 14.288], [9.943, 10.282, 14.23], [7.976, 14.492, 14.292], [5.802, 13.889, 13.682], [8.547, 12.06, 13.671], [6.741, 16.499, 14.246], [10.168, 15.673, 14.224], [8.045, 19.764, 14.289], [5.824, 18.661, 14.27], [8.812, 17.555, 13.722], [7.085, 21.913, 14.219], [5.05, 20.778, 13.728], [8.293, 25.019, 14.27], [6.044, 24.024, 14.3], [9.245, 22.897, 13.759], [7.296, 27.17, 14.223], [5.178, 26.165, 13.742], [6.271, 29.28, 14.316], [9.403, 28.282, 13.772], [9.289, 8.753, 15.851], [6.882, 7.745, 15.855], [4.522, 6.659, 15.749], [8.267, 10.928, 15.856], [5.823, 9.791, 15.85], [9.583, 13.986, 15.805], [7.177, 12.964, 15.815], [4.778, 11.948, 15.811], [8.525, 16.134, 15.848], [6.089, 15.002, 15.853], [9.809, 19.264, 15.741], [7.474, 18.179, 15.855], [5.062, 17.167, 15.869], [8.836, 21.393, 15.752], [6.37, 20.33, 15.858], [10.047, 24.524, 15.765], [7.724, 23.446, 15.874], [5.243, 22.367, 15.71], [9.091, 26.668, 15.718], [6.638, 25.611, 15.87], [7.984, 28.728, 15.857], [5.499, 27.644, 15.752], [7.567, 9.284, 17.538], [5.213, 8.232, 17.538], [8.613, 7.181, 17.538], [6.521, 11.386, 17.538], [9.921, 10.335, 17.538], [7.829, 14.539, 17.538], [5.475, 13.488, 17.538], [8.875, 12.437, 17.538], [6.783, 16.641, 17.538], [10.182, 15.59, 17.538], [8.09, 19.795, 17.538], [5.736, 18.744, 17.538], [9.136, 17.692, 17.538], [7.044, 21.897, 17.538], [4.69, 20.846, 17.538], [8.352, 25.05, 17.538], [5.998, 23.999, 17.538], [9.398, 22.948, 17.538], [7.306, 27.152, 17.538], [4.952, 26.101, 17.538], [6.26, 29.254, 17.538], [9.659, 28.203, 17.538], [9.267, 8.758, 19.272], [6.913, 7.707, 19.272], [4.56, 6.656, 19.272], [8.221, 10.86, 19.272], [5.867, 9.809, 19.272], [9.529, 14.014, 19.272], [7.175, 12.962, 19.272], [4.821, 11.911, 19.272], [8.483, 16.116, 19.272], [6.129, 15.065, 19.272], [9.79, 19.269, 19.272], [7.436, 18.218, 19.272], [5.083, 17.167, 19.272], [8.744, 21.371, 19.272], [6.39, 20.32, 19.272], [10.052, 24.525, 19.272], [7.698, 23.474, 19.272], [5.344, 22.422, 19.272], [9.006, 26.627, 19.272], [6.652, 25.576, 19.272], [7.96, 28.729, 19.272], [5.606, 27.678, 19.272]]}, "structure_relaxed_by_DFT": {"cell_angstrom": [[5.754, 0.0, 0.0], [0.0, 23.124, 0.0], [0.0, 0.0, 24.772]], "elements": ["Sr", "Sr", "Sr", "Sr", "Sr", "Sr", "Sr", "Sr", "O", "O", "O", "O", "O", "O", "O", "O", "O", "O", "O", "O", "O", "O", "O", "O", "Hf", "Hf", "Hf", "Hf", "Hf", "Hf", "Hf", "Hf", "O", "O", "O", "O", "O", "O", "O", "O", "Sr", "Sr", "Sr", "Sr", "Sr", "Sr", "Sr", "Sr", "O", "O", "O", "O", "O", "O", "O", "O", "O", "O", "O", "O", "O", "O", "O", "O", "Hf", "Hf", "Hf", "Hf", "Hf", "Hf", "Hf", "Hf", "O", "O", "O", "O", "O", "O", "O", "O", "Ni", "Ni", "Ni", "Ni", "Ni", "Ni", "Ni", "Ni", "Ni", "Ni", "Ni", "Ni", "Ni", "Ni", "Ni", "Ni", "Ni", "Ni", "Ni", "Ni", "Ni", "Ni", "Ni", "Ni", "Ni", "Ni", "Ni", "Ni", "Ni", "Ni", "Ni", "Ni", "Ni", "Ni", "Ni", "Ni", "Ni", "Ni", "Ni", "Ni", "Ni", "Ni", "Ni", "Ni", "Ni", "Ni", "Ni", "Ni", "Ni", "Ni", "Ni", "Ni", "Ni", "Ni", "Ni", "Ni", "Ni", "Ni", "Ni", "Ni", "Ni", "Ni", "Ni", "Ni", "Ni", "Ni", "Ni", "Ni", "Ni", "Ni", "Ni", "Ni", "Ni", "Ni", "Ni", "Ni", "Ni", "Ni", "Ni", "Ni", "Ni", "Ni", "Ni", "Ni", "Ni", "Ni", "Ni", "Ni"], "positions_angstrom": [[5.693, 17.493, 11.623], [5.741, 0.107, 11.617], [5.774, 5.846, 11.622], [5.661, 11.6, 11.582], [2.844, 20.364, 11.614], [2.894, 2.977, 11.613], [2.934, 8.801, 11.633], [2.94, 14.518, 11.602], [5.308, 20.339, 11.822], [5.366, 2.874, 11.811], [5.411, 8.506, 11.81], [5.472, 14.142, 11.817], [3.272, 23.007, 11.816], [3.337, 5.553, 11.831], [3.147, 11.765, 11.815], [3.213, 17.395, 11.816], [1.526, 18.923, 10.043], [1.574, 1.572, 10.038], [1.635, 7.36, 10.061], [1.617, 13.182, 9.913], [1.287, 21.822, 10.013], [1.316, 4.463, 10.014], [1.333, 10.23, 10.048], [1.271, 16.045, 10.075], [2.88, -0.007, 9.791], [2.91, 5.75, 9.81], [2.866, 11.585, 9.78], [2.849, 17.352, 9.805], [-0.033, 20.257, 9.795], [-0.0, 2.886, 9.79], [0.03, 8.636, 9.8], [0.012, 14.43, 9.795], [4.443, 18.643, 9.516], [4.468, 1.284, 9.519], [4.493, 7.052, 9.5], [4.483, 12.839, 9.455], [4.141, 21.523, 9.445], [4.175, 4.166, 9.449], [4.202, 9.98, 9.612], [4.156, 15.737, 9.59], [2.909, 20.082, 7.725], [2.909, 2.738, 7.725], [2.909, 8.519, 7.725], [2.909, 14.3, 7.725], [5.721, 22.972, 7.725], [5.721, 5.629, 7.725], [5.721, 11.41, 7.725], [5.721, 17.191, 7.725], [2.471, 17.43, 7.725], [2.471, 0.087, 7.725], [2.471, 5.868, 7.725], [2.471, 11.649, 7.725], [0.405, 20.32, 7.725], [0.405, 2.977, 7.725], [0.405, 8.758, 7.725], [0.405, 14.539, 7.725], [4.238, 21.601, 6.043], [4.238, 4.258, 6.043], [4.238, 10.039, 6.043], [4.238, 15.82, 6.043], [4.392, 18.711, 6.042], [4.392, 1.368, 6.042], [4.392, 7.149, 6.042], [4.392, 12.93, 6.042], [0.056, 20.21, 5.801], [0.056, 2.867, 5.801], [0.056, 8.648, 5.801], [0.056, 14.429, 5.801], [2.821, 23.101, 5.801], [2.821, 5.758, 5.801], [2.821, 11.539, 5.801], [2.821, 17.32, 5.801], [1.328, 21.782, 5.5], [1.328, 4.439, 5.5], [1.328, 10.22, 5.5], [1.328, 16.001, 5.5], [1.549, 18.892, 5.503], [1.549, 1.549, 5.503], [1.549, 7.33, 5.503], [1.549, 13.111, 5.503], [7.628, 9.424, 14.315], [5.58, 8.423, 13.738], [8.511, 7.251, 14.268], [6.374, 11.42, 14.317], [9.934, 10.31, 14.296], [7.99, 14.517, 14.326], [5.868, 13.866, 13.702], [8.492, 12.093, 13.688], [6.734, 16.514, 14.3], [10.183, 15.655, 14.29], [8.086, 19.775, 14.336], [5.838, 18.679, 14.308], [8.775, 17.536, 13.727], [7.081, 21.902, 14.298], [5.037, 20.79, 13.77], [8.307, 25.049, 14.313], [6.045, 24.005, 14.342], [9.212, 22.908, 13.792], [7.31, 27.182, 14.301], [5.217, 26.159, 13.768], [6.264, 29.283, 14.352], [9.432, 28.271, 13.826], [9.293, 8.765, 15.904], [6.891, 7.746, 15.894], [4.525, 6.669, 15.813], [8.262, 10.936, 15.913], [5.831, 9.792, 15.907], [9.586, 13.994, 15.867], [7.181, 12.969, 15.854], [4.789, 11.951, 15.873], [8.532, 16.146, 15.905], [6.106, 15.009, 15.913], [9.828, 19.272, 15.811], [7.482, 18.19, 15.896], [5.071, 17.171, 15.918], [8.842, 21.407, 15.82], [6.379, 20.317, 15.906], [10.053, 24.529, 15.816], [7.743, 23.472, 15.914], [5.264, 22.372, 15.796], [9.088, 26.675, 15.8], [6.631, 25.596, 15.911], [7.994, 28.75, 15.904], [5.51, 27.647, 15.816], [7.575, 9.29, 17.622], [5.221, 8.239, 17.622], [8.621, 7.188, 17.622], [6.528, 11.393, 17.622], [9.928, 10.342, 17.622], [7.836, 14.546, 17.622], [5.482, 13.495, 17.622], [8.882, 12.444, 17.622], [6.79, 16.648, 17.622], [10.19, 15.597, 17.622], [8.098, 19.801, 17.622], [5.744, 18.75, 17.622], [9.144, 17.699, 17.622], [7.052, 21.904, 17.622], [4.698, 20.852, 17.622], [8.359, 25.057, 17.622], [6.005, 24.006, 17.622], [9.405, 22.955, 17.622], [7.313, 27.159, 17.622], [4.959, 26.108, 17.622], [6.267, 29.261, 17.622], [9.667, 28.21, 17.622], [9.275, 8.765, 19.355], [6.921, 7.714, 19.355], [4.567, 6.663, 19.355], [8.228, 10.867, 19.355], [5.875, 9.816, 19.355], [9.536, 14.02, 19.355], [7.182, 12.969, 19.355], [4.828, 11.918, 19.355], [8.49, 16.123, 19.355], [6.136, 15.072, 19.355], [9.798, 19.276, 19.355], [7.444, 18.225, 19.355], [5.09, 17.174, 19.355], [8.752, 21.378, 19.355], [6.398, 20.327, 19.355], [10.059, 24.531, 19.355], [7.705, 23.48, 19.355], [5.352, 22.429, 19.355], [9.013, 26.634, 19.355], [6.659, 25.582, 19.355], [7.967, 28.736, 19.355], [5.613, 27.685, 19.355]]}, "run_times": ["search of a film's placings with PET-MAD (168 atoms): 170 s on 16 vCPUs (AMD EPYC).", "r²SCAN+rVV10 relaxation of a slab (168 atoms): 841 s on 60 vCPUs (AMD EPYC).", "r²SCAN+rVV10 relaxation of a slab, 4 runs (80 to 88 atoms): 67 to 3,682 s each on 16 vCPUs (AMD EPYC).", "r²SCAN+rVV10 levels of a slab (168 atoms): 385 s on 60 vCPUs (AMD EPYC)."]}